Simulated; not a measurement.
{"formula": "FeCoSi2", "space_group": "Cm", "property": "relaxed structure and formation energy", "method": {"name": "r²SCAN", "program": "dft", "known_error": "On magnetic metals in our tests, it missed measured formation enthalpies by 0.08 eV per atom and volumes by 2% on average. Its competing phases and elements may have used any of our builds. Put on one zero, their energies agreed within 0.13 meV per atom in nine of ten, but about one magnetic run in fifty ended in another state."}, "notes": ["A learned potential took the relaxation's first steps, and DFT finished it. No distortion of lower symmetry was looked for, except any that an order of spins or orbitals brings, so the crystal may be unstable against one.", "The hull is built from a list of measured and predicted phases of these elements, in the same method. Most of those were relaxed by a learned potential and then loosely by DFT, which in a few left the potential's cell as it was.", "In our tests the cohesive energies of 22 transition metals missed by 0.4 eV per atom on average, and a compound carries its elements' errors in proportion.", "The states at the Fermi level are averaged over about 0.1 eV.", "A label such as Si1 counts that element's sites, in the structure's order.", "The formation energy is relative to ferromagnetic bcc Fe, ferromagnetic fcc Co (lower in r²SCAN than its usual form) and diamond Si.", "r²SCAN puts the magnetic metals Cr, Fe and Co too low in energy beside many of their compounds, so one that has been made can seem unstable, most of all where that element is among its competing phases. In our tests, the formation energies of CoSb, Co₂P, Zr₂Co, HfCo₂, FeGe, FeSi and Cr₃Si lay about 0.1 to 0.2 eV per atom above measured ones, but those of Pt's alloys with Cr or Fe (CrPt₃, FePt, FePt₃ and Fe₃Pt) lay about as far below.", "r²SCAN can give a metal moments that are too large, or that the real one lacks, and can choose the wrong order."], "values": {"formation_energy_eV_per_atom": -0.293, "energy_above_hull_meV_per_atom": 103, "cohesive_energy_eV_per_atom": 4.98, "band_gap_eV": 0.0, "states_at_fermi_level_per_eV_per_atom": 0.4, "unenhanced_sommerfeld_coefficient_mJ_per_K2_per_mol_of_atoms": 0.94, "density_g_per_cm3": 6.71, "volume_Å3_per_atom": 10.58, "magnetic_order": "antiferromagnetic", "kind_of_order_is_decided_in_this_method": true, "net_moment_μB_per_formula_unit": 0.0, "dimensions_of_bonding": 3, "is_polar": true, "nearest_neighbours_Å": {"Co–Si": 2.31, "Fe–Si": 2.32}, "neighbours": {"Fe": "7 Si at 2.32 to 2.41 Å, 4 Co (1 at 2.65, 2 at 2.69 and 1 at 2.77 Å) and 2 Fe at 2.70 Å", "Co": "7 Si at 2.31 to 2.40 Å, 4 Fe (1 at 2.65, 2 at 2.69 and 1 at 2.77 Å) and 2 Co at 2.70 Å", "Si1": "3 Co (1 at 2.31 and 2 at 2.34 Å), 4 Fe (2 at 2.37 and 2 at 2.41 Å) and 6 Si at 2.61 to 2.80 Å", "Si2": "3 Fe (1 at 2.32 and 2 at 2.33 Å), 4 Co (2 at 2.38 and 2 at 2.40 Å) and 6 Si at 2.61 to 2.80 Å"}, "lowest_mixture_of_other_formulas": [{"formula": "Fe3CoSi4", "space_group": "R3", "share_of_atoms": 0.667, "formation_energy_eV_per_atom": -0.338, "structure_is_from": "OQMD"}, {"formula": "CoSi", "space_group": "P2_13", "share_of_atoms": 0.333, "formation_energy_eV_per_atom": -0.479, "structure_is_from": "the Materials Project"}], "energy_above_that_mixture_meV_per_atom": 92}, "structure": {"cell": {"a": 8.264, "b": 2.699, "c": 3.936, "beta": 105.35}, "sites": [["Fe", "2a", 0, 0, 0], ["Co", "2a", 0.2339, 0, 0.6085], ["Si", "2a", 0.4937, 0, 0.4899], ["Si", "2a", 0.7382, 0, 0.1138]], "relaxed_in": "r²SCAN", "before_relaxation": {"source": "a calculated one from the Alexandria database", "space_group": "Cm", "cell": {"a": 8.359, "b": 2.714, "c": 3.97, "beta": 104.89}, "sites": [["Fe", "2a", 0, 0, 0], ["Co", "2a", 0.2311, 0, 0.6055], ["Si", "2a", 0.491, 0, 0.4908], ["Si", "2a", 0.7372, 0, 0.1092]]}}, "notes_on_the_results": {"notes": ["The crystal lies 103 meV per atom above another structure of this formula, one from the Materials Project in space group P2_1. That structure has a formation energy of −0.397 eV per atom and 10.7 Å³ per atom, and is listed with 8 atoms in its primitive cell. On its own mesh of k-points, that structure's gap is zero in r²SCAN."]}, "run_times": {"relaxation_and_ground_state": ["The learned potential PET-OMat, first guess at the structure, which DFT may not use (4 atoms): 10 s on 4 vCPUs (AMD EPYC).", "r²SCAN single point, 5 runs (4 atoms): from 9 s (225 k-points, spin-polarised) to 26 s (1,024 k-points, spin-polarised, light settings) on 4 vCPUs (AMD EPYC), summing to 86 s.", "r²SCAN single point, 15 runs (8 atoms, spin-polarised): from 5 s (512 k-points, light settings) to 38 s (2,940 k-points) on 16 vCPUs (AMD EPYC), summing to 4.0 min.", "r²SCAN relaxation, 7 runs (spin-polarised): from 14 s (8 atoms, 450 k-points, 5 steps) to 58 s (4 atoms, 5,880 k-points, 5 steps) on 16 vCPUs (AMD EPYC), summing to 3.8 min.", "r²SCAN single point (4 atoms, 1,024 k-points, spin-polarised, light settings): 4.8 min on 4 vCPUs (AMD EPYC).", "r²SCAN single point with band energies (8 atoms, 1,152 k-points, bands at 691 k-points, spin-polarised): 36 s on 16 vCPUs (AMD EPYC).", "Together these used 2.7 vCPU-hours."]}}